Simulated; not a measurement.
{"formula": "Mn2Pd9Ag", "space_group": "P4/mmm", "property": "electric field gradients and quadrupole couplings", "method": {"name": "r²SCAN", "program": "our DFT code", "known_error": "In our tests on 74 crystals, none a known magnet or with a U, 83 quadrupole couplings lay typically 10% from the measured ones, but small ones can be far off, and in four salts with nearly degenerate d orbitals Fe's Mössbauer splittings were mostly 1.6 to 3 times too large."}, "notes": ["The gradients are for atoms at rest. Vzz is the tensor's principal value of largest size. A coupling is the size of eQVzz/h, for the isotope's tabulated quadrupole moment Q (Stone, IAEA, INDC(NDS)-0833, 2021). A site's number counts its element's sites in the structure's order.", "At Pd1, Pd2, Pd3 and Pd4, a coarser mesh of k-points may change the gradient by up to a quarter, or by 0.04 × 10²¹ V/m² where it is small.", "The gradients are those of the magnetic state, whose order, uneven filling of the orbitals or slight distortion can give a site a gradient or an asymmetry that the structure's symmetry forbids. Where it makes a site's atoms differ, the largest is given. An NQR line leaves out the hyperfine field of that order, which would split it.", "The remaining notes are on the crystal's structure and ground state.", "r²SCAN can give a metal moments that are too large, or that the real one lacks, and can choose the wrong order."], "caution": "Some of these results are doubtful; see the notes after them.", "values": {"sites": {"Mn": {"Vzz_1e21_V_per_m2": -0.35, "asymmetry": 0.0, "Vzz_axis": "along c", "isotope": "55Mn", "quadrupole_coupling_size_MHz": 2.77, "highest_NQR_line_MHz": 0.831}, "Pd1": {"Vzz_1e21_V_per_m2": 1.52, "asymmetry": 0.0, "isotope": "105Pd", "quadrupole_coupling_size_MHz": 24.3, "highest_NQR_line_MHz": 7.28}, "Pd2": {"Vzz_1e21_V_per_m2": -2.49, "asymmetry": 0.55, "isotope": "105Pd", "quadrupole_coupling_size_MHz": 39.8, "highest_NQR_line_MHz": 11.3}, "Pd3": {"Vzz_1e21_V_per_m2": -2.03, "asymmetry": 0.0, "isotope": "105Pd", "quadrupole_coupling_size_MHz": 32.5, "highest_NQR_line_MHz": 9.74}, "Pd4": {"Vzz_1e21_V_per_m2": -0.67, "asymmetry": 0.08, "isotope": "105Pd", "quadrupole_coupling_size_MHz": 10.7, "highest_NQR_line_MHz": 3.22}, "Ag": {"Vzz_1e21_V_per_m2": null}}}, "structure": {"cell": {"a": 3.923, "c": 11.737}, "sites": [["Mn", "2g", 0, 0, 0.3345], ["Pd", "1c", 0.5, 0.5, 0], ["Pd", "2e", 0, 0.5, 0.5], ["Pd", "2h", 0.5, 0.5, 0.336], ["Pd", "4i", 0, 0.5, 0.1719], ["Ag", "1a", 0, 0, 0]], "relaxed_in": "r²SCAN", "starting_structure": "a calculated one from the Alexandria database"}, "ground_state": {"method": "r²SCAN", "program": "our DFT code", "energy_above_hull_meV_per_atom": 10, "magnetic_order": "antiferromagnetic", "kind_of_order_is_decided_in_this_method": false}, "notes_on_the_results": {"notes": ["In 10²¹ V/m², Vzz comes out as +0.58 (asymmetry 0.00) at Ag. That isn't given as a value, since it changes much with the k-points.", "At Mn, a coarser mesh of k-points changes the gradient by 8%.", "By Löwdin's projections, Mn's d orbitals hold 5.42 electrons, and dxy + dx²−y² − (dxz + dyz)/2 − dz² is −0.01, with z along the axis of Vzz. These counts move charge from anions to cations, so they compare only between sites with like neighbours, and to about 0.03 electron. A positive imbalance makes Vzz more positive, but uneven p orbitals, which aren't counted, often outweigh it.", "The gradient at Pd1, Pd2, Pd3 and Pd4 is what is left of large parts that cancel. In our repeats of gradients over 0.3 × 10²¹ V/m² that passed our other checks, our DFT code's and VASP's sizes differed by over a quarter at 3 of 36 sites of Pd and 12 of 55 of Pt.", "The remaining notes are on the crystal's structure and ground state.", "The magnetic order is undecided, since the lowest states are too close to rank with confidence."]}, "run_times": {"this_property": ["Our DFT code, r²SCAN single point with electric field gradients, 2 runs (24 atoms, spin-polarised): 44 s (324 k-points) and 57 s (512 k-points) on 16 vCPUs (AMD EPYC).", "Our DFT code, r²SCAN single point (24 atoms, 324 k-points, spin-polarised): 69 s on 16 vCPUs (AMD EPYC).", "Together these used 45 vCPU-minutes."]}}